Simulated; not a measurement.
{"material": "amorphous SiO₂/largely crystalline HfO₂ with an oxide layer of 75% Y and 25% La", "family": "dipole layers between amorphous silica and largely crystalline hafnia", "design": {"dopant": "Y", "codopant": "La", "share": 25}, "added_cations_1e14_per_cm2": {"La": 1.81, "Y": 5.44}, "method": "Learned potentials made this structure. NEP89 quenched the two films, and PET-MAD relaxed them, and then, with every mass set to 25 u, melted the middle of the stack at 5000 K, held it at 3200 K for 4.5 ps, cooled it to 1400 K in 9 ps and then to 100 K, and relaxed it. r²SCAN at 500 eV (PAW, Γ point, dipole correction) then relaxed it for up to 12 steps, towards 0.12 eV/Å. Atoms tagged 0 stayed where the potentials put them, and those tagged 2 moved as one body. The undoped stacks' and crystalline oxides' values were calculated beforehand in the DFT code, with the same PAW files. A threshold shift is the vacuum step of a blank, which is the same stack with a layer of HfO₂, less this stack's.", "check_against_measurements": "This method missed its check: for six elements, differences between mean shifts were 0.32 V off, where 0.25 was allowed and predicting no change gives 0.44. That supports a large change's direction, and not its size. The other quantities are unchecked. Measured with Y alone, in other stacks: −0.14 V for 0.1 nm of its oxide, and −0.22 V for 0.7 nm (Zheng et al., IEEE Transactions on Electron Devices, 2022).", "limits": "There is no silicon channel, gate metal or fixed charge, and the layer was put at the interface by hand. The potentials have no explicit long-range electrostatics. PET-MAD's energies favour large dipoles more than r²SCAN's do, so it probably exaggerates differences between layers. The slab's free faces can set its gap. The melt's height is fixed by an assumed volume for each oxide, which the added thickness mostly repeats.", "note": "This is one small glass. Its step scatters from glass to glass by 0.6 to 1.2 V, depending on the layer, so only the mean of many is a prediction. A state's shares are as the DFT code divides it among the atoms, and another division would give other shares.", "zero_of_the_shifts": "The blank only adds HfO₂ to HfO₂, which should shift nothing, yet its vacuum step lies 0.26 ± 0.05 V from that of the stack with no layer, for an unknown cause. So the zero of these shifts is unsure by about that much, and those from the blank were mostly more negative than the measured ones.", "threshold_shift_of_all_cells_V": {"mean": -0.357, "standard_error": 0.072, "cells": 128, "mean_from_the_stack_with_no_layer": -0.092}, "r2SCAN": {"vacuum_step_hafnia_less_silica_eV": -0.685, "slab_gap_eV": 3.921, "highest_filled_state_shares": {"O": 0.96, "Si": 0.0, "Hf": 0.04, "Y": 0.0, "La": 0.0}, "lowest_empty_state_shares": {"O": 0.43, "Si": 0.02, "Hf": 0.39, "Y": 0.08, "La": 0.09}, "threshold_shift_V": -1.01, "largest_force_left_eV_per_angstrom": 0.119, "dopants": {"La": {"effective_coordination_number": 5.87, "oxygen_bond_angstrom": 2.495, "share_of_its_oxygens_on_Si": 0.38, "share_of_its_oxygens_on_Hf": 0.69}, "Y": {"effective_coordination_number": 5.83, "oxygen_bond_angstrom": 2.297, "share_of_its_oxygens_on_Si": 0.45, "share_of_its_oxygens_on_Hf": 0.76}}, "Si_O_Si_bridges": 38, "oxygens_on_one_Si": 20, "O_O_bonds": 0}, "structure_from_the_learned_potentials": {"cell_angstrom": [10.5, 10.5, 29.0], "elements": "O O O O O Si Si O O O O O O O Si O O Si O O O Si Si Si Si O O Si O O O Si O Si O O O O O O O Si O O O Si O Si O O Si Si O O Si O Si O O Si Si O O O Si O Si O O Si O Si O O O O Hf Hf O Hf Hf O O O O O O O O Hf O O Hf Hf O Hf O Hf Hf O O O Hf O Hf Hf O Hf O Hf O O O O Hf O Hf Hf O Hf O Hf O Hf O O O O O O O O O O O O O O O Hf Hf Hf O O O O O Y La O O O La Y O O O O O O Y Y Y Y", "tags": "00010000110000011110000101110100111110010010011010111110110100111001111021121221221111122221212221111121122211212212122211121112221211222121211211111111111111111111", "positions_angstrom": [[8.595, 2.858, 5.116], [7.49, 2.323, 7.427], [4.572, 2.184, 7.711], [9.554, 4.627, 15.128], [8.938, 7.068, 8.368], [7.246, 3.088, 6.018], [4.482, 1.883, 6.122], [7.182, 4.684, 6.3], [7.432, 2.533, 11.719], [3.433, 4.158, 9.473], [0.291, 10.341, 7.781], [3.583, 8.041, 5.665], [9.866, 8.601, 6.075], [5.073, 6.066, 6.229], [10.054, 2.414, 5.719], [8.773, 3.452, 17.448], [8.929, 9.453, 13.142], [3.962, 2.606, 9.157], [5.088, 3.039, 12.725], [5.875, 2.416, 5.438], [7.478, 7.368, 6.266], [3.532, 6.531, 6.269], [8.811, 2.454, 8.349], [0.187, 5.674, 14.348], [6.568, 6.095, 6.803], [8.56, 4.141, 8.878], [1.982, 9.274, 9.99], [4.095, 8.296, 14.056], [2.935, 6.519, 7.789], [1.248, 5.701, 9.866], [10.207, 0.818, 5.381], [3.209, 9.513, 6.252], [1.551, 4.841, 14.696], [1.669, 2.626, 18.087], [1.348, 4.097, 18.72], [1.083, 10.145, 12.2], [9.028, 1.187, 9.301], [2.65, 5.409, 5.455], [6.499, 6.269, 8.424], [3.002, 1.238, 9.42], [4.184, 0.282, 5.877], [2.167, 3.931, 5.996], [0.478, 7.63, 11.489], [8.343, 9.506, 7.894], [10.048, 2.59, 7.329], [8.053, 5.769, 9.107], [4.042, 9.261, 12.735], [9.527, 10.202, 8.791], [3.521, 2.874, 15.201], [0.786, 3.398, 5.293], [1.104, 6.114, 11.497], [0.756, 9.153, 10.984], [9.869, 9.439, 10.169], [10.361, 7.1, 14.96], [8.977, 4.878, 16.673], [2.064, 4.099, 7.63], [3.169, 10.095, 9.285], [10.463, 5.518, 12.676], [1.741, 9.798, 5.657], [5.894, 2.207, 11.555], [8.673, 8.107, 7.099], [3.147, 9.31, 7.855], [7.374, 6.402, 13.814], [4.521, 9.68, 10.084], [5.96, 9.971, 15.807], [3.262, 2.797, 5.591], [2.335, 5.307, 8.701], [8.091, 6.043, 10.679], [5.257, 2.464, 10.118], [5.207, 9.585, 11.531], [7.568, 10.082, 15.988], [0.245, 10.005, 6.191], [4.064, 2.762, 23.817], [2.863, 9.305, 19.959], [5.589, 9.495, 17.313], [1.623, 2.761, 23.877], [4.306, 8.431, 18.714], [2.772, 4.51, 23.452], [9.272, 8.01, 21.863], [7.106, 10.239, 18.488], [0.184, 6.26, 22.353], [9.313, 9.765, 23.813], [9.13, 0.138, 18.01], [1.345, 1.322, 19.025], [0.821, 2.386, 16.725], [0.82, 8.54, 17.693], [5.254, 2.767, 20.17], [9.312, 2.765, 23.815], [6.871, 2.762, 23.87], [2.771, 1.01, 23.451], [6.552, 1.013, 22.052], [7.758, 8.178, 18.41], [8.018, 4.512, 23.444], [6.824, 6.398, 18.508], [1.622, 9.759, 23.876], [0.185, 2.762, 22.347], [9.275, 1.019, 21.859], [6.87, 3.019, 19.066], [1.317, 8.101, 19.621], [5.327, 6.945, 17.22], [2.844, 8.573, 15.008], [10.369, 9.93, 15.658], [2.771, 8.009, 23.453], [3.255, 9.968, 17.634], [10.375, 0.001, 13.722], [5.433, 6.263, 22.343], [6.548, 4.513, 22.053], [8.019, 8.011, 23.445], [9.985, 1.925, 14.252], [1.88, 9.714, 16.285], [4.024, 1.013, 21.865], [3.312, 2.606, 18.067], [6.872, 6.263, 23.868], [4.065, 9.765, 23.822], [1.37, 2.735, 14.766], [4.023, 8.016, 21.866], [9.854, 0.923, 19.75], [8.021, 1.013, 23.442], [1.3, 1.011, 22.061], [0.187, 9.76, 22.346], [0.332, 6.347, 20.217], [9.963, 4.724, 19.508], [2.877, 6.974, 18.847], [5.434, 2.762, 22.344], [2.248, 2.734, 12.988], [6.404, 8.599, 11.64], [10.158, 2.856, 20.234], [1.298, 4.513, 22.066], [1.624, 6.26, 23.883], [4.067, 6.263, 23.819], [5.495, 9.833, 19.825], [6.872, 9.763, 23.871], [7.641, 5.842, 16.529], [0.099, 9.657, 20.259], [9.269, 4.518, 21.86], [4.02, 4.516, 21.863], [9.313, 6.262, 23.824], [7.865, 4.858, 19.419], [1.3, 8.007, 22.064], [6.015, 6.454, 15.274], [5.433, 9.763, 22.347], [5.359, 2.83, 16.155], [5.134, 0.753, 15.274], [6.549, 8.013, 22.054], [6.411, 1.593, 17.615], [4.391, 6.726, 13.947], [2.526, 5.905, 12.128], [8.222, 7.64, 12.163], [7.649, 3.961, 13.421], [5.676, 4.147, 17.804], [1.936, 0.669, 14.778], [5.408, 6.539, 19.89], [3.713, 4.79, 19.35], [3.593, 0.869, 19.611], [9.86, 5.809, 17.656], [5.474, 0.65, 12.01], [7.171, 2.639, 15.234], [5.475, 4.607, 14.991], [7.792, 1.316, 19.709], [5.544, 8.68, 14.839], [3.724, 1.208, 13.517], [9.426, 8.222, 16.698], [3.581, 4.599, 13.465], [8.836, 1.512, 16.211]]}, "structure_after_r2SCAN": {"cell_angstrom": [10.5, 10.5, 29.0], "elements": "O O O O O Si Si O O O O O O O Si O O Si O O O Si Si Si Si O O Si O O O Si O Si O O O O O O O Si O O O Si O Si O O Si Si O O Si O Si O O Si Si O O O Si O Si O O Si O Si O O O O Hf Hf O Hf Hf O O O O O O O O Hf O O Hf Hf O Hf O Hf Hf O O O Hf O Hf Hf O Hf O Hf O O O O Hf O Hf Hf O Hf O Hf O Hf O O O O O O O O O O O O O O O Hf Hf Hf O O O O O Y La O O O La Y O O O O O O Y Y Y Y", "tags": "00010000110000011110000101110100111110010010011010111110110100111001111021121221221111122221212221111121122211212212122211121112221211222121211211111111111111111111", "positions_angstrom": [[8.595, 2.858, 5.116], [7.49, 2.323, 7.427], [4.572, 2.184, 7.711], [9.819, 4.822, 14.956], [8.938, 7.068, 8.368], [7.246, 3.088, 6.018], [4.482, 1.883, 6.122], [7.182, 4.684, 6.3], [7.658, 2.688, 11.433], [3.427, 4.18, 9.473], [0.291, 10.341, 7.781], [3.583, 8.041, 5.665], [9.866, 8.601, 6.075], [5.073, 6.066, 6.229], [10.054, 2.414, 5.719], [9.004, 3.697, 17.232], [9.1, 9.649, 13.029], [3.979, 2.637, 9.15], [5.38, 3.213, 12.568], [5.875, 2.416, 5.438], [7.478, 7.368, 6.266], [3.532, 6.531, 6.269], [8.811, 2.454, 8.349], [0.448, 5.848, 14.209], [6.568, 6.095, 6.803], [8.568, 4.143, 8.862], [2.101, 9.234, 9.966], [4.333, 8.51, 13.941], [2.935, 6.519, 7.789], [1.23, 5.719, 9.819], [10.207, 0.818, 5.381], [3.209, 9.513, 6.252], [1.835, 5.056, 14.53], [2.007, 2.968, 17.852], [1.699, 4.439, 18.494], [1.253, 10.228, 12.089], [9.027, 1.18, 9.293], [2.65, 5.409, 5.455], [6.499, 6.269, 8.424], [3.031, 1.263, 9.44], [4.184, 0.282, 5.877], [2.167, 3.931, 5.996], [0.54, 7.686, 11.458], [8.343, 9.506, 7.894], [10.048, 2.59, 7.329], [8.058, 5.763, 9.111], [4.27, 9.455, 12.61], [9.527, 10.202, 8.791], [3.796, 3.092, 14.974], [0.786, 3.398, 5.293], [1.23, 6.187, 11.42], [0.865, 9.193, 10.939], [9.94, 9.453, 10.157], [10.644, 7.31, 14.731], [9.248, 5.124, 16.48], [2.064, 4.099, 7.63], [3.242, 10.124, 9.265], [10.652, 5.536, 12.569], [1.741, 9.798, 5.657], [6.117, 2.352, 11.387], [8.673, 8.107, 7.099], [3.147, 9.31, 7.855], [7.636, 6.607, 13.622], [4.655, 9.777, 9.974], [6.222, 10.184, 15.652], [3.262, 2.797, 5.591], [2.335, 5.307, 8.701], [8.127, 6.028, 10.691], [5.338, 2.569, 10.015], [5.409, 9.74, 11.392], [7.832, 10.309, 15.825], [0.245, 10.005, 6.191], [4.444, 3.151, 23.57], [3.204, 9.666, 19.75], [5.871, 9.746, 17.174], [2.003, 3.15, 23.63], [4.652, 8.729, 18.638], [3.152, 4.9, 23.205], [9.652, 8.4, 21.616], [7.442, 10.545, 18.28], [0.564, 6.649, 22.106], [9.693, 10.155, 23.566], [9.45, 0.464, 17.784], [1.687, 1.683, 18.812], [1.133, 2.7, 16.512], [1.114, 8.81, 17.491], [5.606, 3.144, 19.923], [9.692, 3.154, 23.569], [7.251, 3.152, 23.623], [3.151, 1.4, 23.204], [6.932, 1.402, 21.805], [8.111, 8.473, 18.175], [8.398, 4.901, 23.197], [7.162, 6.719, 18.283], [2.002, 10.148, 23.629], [0.565, 3.152, 22.1], [9.655, 1.408, 21.612], [7.219, 3.332, 18.791], [1.641, 8.458, 19.413], [5.646, 7.184, 17.019], [3.113, 8.828, 14.912], [10.626, 10.185, 15.48], [3.151, 8.398, 23.206], [3.547, 10.338, 17.439], [10.555, 0.207, 13.565], [5.814, 6.652, 22.096], [6.928, 4.902, 21.806], [8.399, 8.401, 23.198], [10.224, 2.162, 14.014], [2.165, 10.025, 16.144], [4.404, 1.402, 21.618], [3.649, 2.934, 17.812], [7.252, 6.652, 23.622], [4.445, 10.154, 23.576], [1.617, 2.95, 14.527], [4.403, 8.406, 21.619], [10.19, 1.285, 19.502], [8.401, 1.402, 23.196], [1.68, 1.401, 21.814], [0.567, 10.149, 22.099], [0.664, 6.717, 19.978], [10.306, 5.076, 19.31], [3.209, 7.309, 18.702], [5.814, 3.152, 22.097], [2.534, 2.95, 12.769], [6.618, 8.762, 11.447], [10.493, 3.217, 19.989], [1.678, 4.902, 21.819], [2.005, 6.649, 23.637], [4.447, 6.652, 23.573], [5.857, 10.183, 19.664], [7.252, 10.152, 23.624], [7.949, 6.121, 16.317], [0.458, 10.04, 20.016], [9.649, 4.908, 21.614], [4.4, 4.906, 21.616], [9.693, 6.651, 23.578], [8.197, 5.178, 19.179], [1.68, 8.396, 21.817], [6.279, 6.661, 15.087], [5.813, 10.153, 22.1], [5.644, 3.081, 15.918], [5.413, 0.965, 15.095], [6.93, 8.403, 21.807], [6.746, 1.862, 17.371], [4.606, 6.944, 13.803], [2.698, 6.092, 11.959], [8.433, 7.841, 11.996], [7.942, 4.21, 13.081], [6.0, 4.422, 17.541], [2.176, 0.913, 14.572], [5.752, 6.942, 19.668], [4.068, 5.112, 19.098], [3.935, 1.217, 19.371], [10.175, 6.051, 17.423], [5.722, 0.798, 11.846], [7.435, 2.9, 14.956], [5.726, 4.835, 14.765], [8.115, 1.637, 19.48], [5.804, 8.89, 14.688], [3.998, 1.42, 13.363], [9.72, 8.455, 16.472], [3.851, 4.802, 13.27], [9.05, 1.787, 15.974]]}, "run_times": ["melt and quench of 2 cells with the learned potential PET-MAD, 64 runs (164 atoms): 2,254 to 5,238 s each on 4 vCPUs (AMD EPYC, Intel Xeon).", "r²SCAN relaxation, 128 runs (164 atoms): 128 to 759 s each on 16 vCPUs (AMD EPYC, Intel Xeon).", "HSE06 single point, 4 runs (164 atoms): 476 to 512 s each on 16 vCPUs (AMD EPYC)."]}